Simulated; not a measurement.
{"material": "amorphous Co₆₈B₂₂C₁₀", "nominal_atomic_percent": {"B": 22.0, "C": 10.0, "Co": 68.0}, "how_its_cells_were_made": "The learned potential PET-OMat-S 1.0 cooled 4 melts of about 100 atoms (starting temperature 2400 to 2500 K) at 65 to 68 K/ps, with its pressure corrected to DFT's, to 45% of their starting temperature, and then to 300 K in a few ps. VASP, in r²SCAN at one k-point, with collinear spin from a ferromagnetic start, then relaxed each glass's atoms and volume at 0 K. So fast a quench leaves more disorder than a real glass has, and the composition may really crystallise or unmix.", "cell": "Number 3 of 4. One cell's values scatter about the glass's.", "atoms_in_the_cell": {"B": 22, "C": 10, "Co": 68}, "structure": {"method": "A learned potential's quench, relaxed in r²SCAN by VASP.", "cubic_cell_side_angstrom": 9.672, "positions_angstrom": {"B": [[5.37, 4.93, 1.02], [2.38, 3.01, 8.24], [0.4, 4.29, 0.36], [5.27, 0.37, 7.82], [4.87, 3.85, 7.67], [1.32, 8.57, 4.08], [8.59, 4.82, 3.83], [6.52, 6.6, 8.26], [0.4, 8.08, 7.9], [7.2, 4.51, 1.15], [9.52, 2.05, 5.31], [9.52, 1.95, 7.82], [7.11, 9.31, 0.24], [2.4, 0.53, 6.24], [3.44, 5.82, 7.59], [3.82, 9.61, 8.81], [0.36, 7.21, 4.81], [7.23, 1.47, 9.61], [4.42, 2.03, 1.58], [6.72, 3.91, 7.05], [2.68, 5.06, 2.98], [7.59, 9.52, 5.76]], "C": [[9.02, 6.98, 0.96], [3.77, 7.99, 2.53], [2.78, 6.58, 0.31], [6.78, 7.43, 3.02], [4.86, 0.51, 4.3], [4.6, 7.87, 5.62], [5.69, 3.93, 3.93], [7.24, 6.49, 5.93], [1.37, 4.39, 5.75], [1.13, 0.53, 0.6]], "Co": [[7.91, 1.45, 4.31], [0.13, 2.93, 3.45], [6.3, 5.57, 2.8], [7.01, 4.75, 5.14], [5.8, 0.83, 5.89], [1.01, 2.4, 9.51], [6.18, 2.87, 1.0], [6.24, 8.02, 6.41], [9.22, 3.98, 5.61], [5.62, 8.27, 8.8], [5.26, 3.25, 5.75], [2.37, 7.38, 8.27], [3.82, 8.92, 6.96], [8.68, 7.75, 6.41], [1.54, 5.89, 1.49], [0.31, 7.45, 2.69], [0.9, 6.06, 6.58], [5.53, 2.05, 3.45], [4.08, 3.34, 9.54], [2.43, 3.59, 4.36], [7.41, 3.45, 3.03], [1.66, 0.23, 8.19], [6.01, 2.28, 8.17], [8.03, 5.5, 7.38], [9.03, 0.64, 9.45], [7.25, 0.94, 1.98], [1.41, 8.42, 6.13], [3.71, 1.73, 7.54], [4.41, 0.15, 2.46], [2.27, 4.9, 9.07], [7.75, 2.28, 6.48], [8.23, 7.92, 8.87], [9.44, 0.45, 6.56], [9.01, 9.03, 4.33], [5.72, 8.11, 1.59], [3.34, 9.05, 4.59], [8.05, 8.37, 1.87], [7.07, 6.42, 0.56], [0.77, 8.3, 0.39], [2.93, 1.08, 0.53], [3.21, 6.72, 5.87], [8.04, 6.73, 4.22], [0.11, 6.1, 9.05], [1.27, 0.86, 4.49], [9.66, 0.73, 2.29], [8.23, 3.21, 8.81], [5.35, 5.67, 6.8], [3.94, 6.18, 1.82], [0.47, 4.04, 7.79], [4.28, 5.13, 4.45], [7.29, 0.2, 7.79], [3.59, 1.74, 5.14], [6.54, 9.22, 3.86], [1.8, 3.54, 1.81], [3.08, 4.16, 6.69], [3.49, 8.29, 0.6], [2.75, 1.79, 2.91], [4.98, 7.38, 3.88], [2.06, 9.21, 2.31], [8.77, 2.72, 1.31], [0.8, 5.36, 4.05], [8.91, 5.23, 1.83], [6.27, 4.6, 8.9], [4.55, 6.22, 9.19], [5.34, 0.71, 0.25], [2.5, 7.01, 3.58], [1.47, 2.35, 6.46], [4.3, 3.85, 2.43]]}}, "density": {"method": "The volume that VASP's r²SCAN gave after the learned potential's quench.", "known_error": "Against 31 measured amorphous metals it was 3% high on average, and its root-mean-square error in a change was 9%.", "g_per_cm3": 8.01}}